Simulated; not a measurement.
{"formula": "FePt9Sn2", "space_group": "P4/mmm", "property": "altermagnetism and spin splitting", "method": {"name": "r²SCAN", "program": "dft", "known_error": "Its classing of a given order agreed with a second analysis for all 137 antiferromagnets in our tests, so it is as sure as the calculated order and structure."}, "notes": ["These values belong to the calculated collinear order, which may well not be the real one, and another order would have others.", "In the calculated order, spins are opposed in half of the Fe–Fe pairs at 3.98 Å and in all at 5.62 Å. The real crystal's pattern can be another.", "The values leave out spin–orbit coupling.", "The remaining notes are on the crystal's structure and ground state.", "r²SCAN puts the magnetic metals Cr, Fe and Co too low in energy beside many of their compounds, so one that has been made can seem unstable, most of all where that element is among its competing phases.", "r²SCAN can give a metal moments that are too large, or that the real one lacks, and can choose the wrong order."], "values": {"is_altermagnet": false, "largest_spin_moment_within_a_sphere_μB": 3.68}, "structure": {"cell": {"a": 3.976, "c": 11.969}, "sites": [["Fe", "1a", 0, 0, 0], ["Pt", "1c", 0.5, 0.5, 0], ["Pt", "2e", 0, 0.5, 0.5], ["Pt", "2h", 0.5, 0.5, 0.3301], ["Pt", "4i", 0, 0.5, 0.1573], ["Sn", "2g", 0, 0, 0.3275]], "relaxed_in": "r²SCAN", "starting_structure": "a calculated one from the Alexandria database"}, "ground_state": {"method": "r²SCAN", "program": "dft", "energy_above_hull_meV_per_atom": 7, "magnetic_order": "antiferromagnetic"}, "notes_on_the_results": {"notes": ["It isn't an altermagnet, since a translation takes one spin's atoms to the other's, which makes the two spins' bands the same at every k-point. None of the orders that were searched is one."]}}